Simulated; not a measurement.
{"formula": "CrPd2Cu", "space_group": "P4/mmm", "property": "magnetic moments under pressure", "method": {"name": "r²SCAN, from cells of slightly less and more volume with the shape and atoms relaxed, at 0 K", "program": "dft", "known_error": "In our tests of r²SCAN on three strongly magnetic metals, the net moment's fall with pressure was within 12% of the measured one in two of them, but three times too small in YFe₂, and in 29 crystals whose d ln m/d ln V was 1 or more, another meta-GGA found no magnetic order in half, and typically differed by a factor of two in the rest."}, "notes": ["The remaining notes are on the crystal's structure and ground state.", "r²SCAN can give a metal moments that are too large, or that the real one lacks, and can choose the wrong order."], "values": {"log_moment_slope_with_log_volume": 0.47, "hydrostatic_bulk_modulus_GPa": 158}, "structure": {"cell": {"a": 3.959, "c": 3.571}, "sites": [["Cr", "1a", 0, 0, 0], ["Pd", "2e", 0, 0.5, 0.5], ["Cu", "1c", 0.5, 0.5, 0]], "relaxed_in": "r²SCAN", "starting_structure": "a calculated one, made by putting other elements into a structure from the Materials Project or the Crystallography Open Database and relaxing it with the learned potential PET-OMat"}, "ground_state": {"method": "r²SCAN", "program": "dft", "energy_above_hull_meV_per_atom": 0, "magnetic_order": "antiferromagnetic"}, "notes_on_the_results": {"notes": ["With 2% less and more volume (steps of 0.02 in ln V), and the shape and atoms relaxed, in the same magnetic order, the pressure changes by +3.33 and −3.00 GPa, which is a bulk modulus of 158 GPa. Each 1% of volume changes a by 0.34% and c by 0.32%.", "The integral of the spin density's size, which is 1.00 μB per atom, changes by −0.95% when squeezed and by +0.92% when stretched, so d ln m/d ln V is 0.47."]}, "run_times": {"this_property": ["r²SCAN relaxation in a fixed cell, 7 runs (8 atoms, 10×10×10 k-mesh, spin-polarised, 1 step): 8 to 16 s each on 16 vCPUs (AMD EPYC), summing to 93 s."]}}